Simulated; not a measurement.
{"formula": "MgZn4Ga4", "space_group": "I4/mmm", "property": "optical response and colour of a metal", "method": {"name": "r²SCAN", "program": "dft", "known_error": "In our tests on 21 metals, its reflectance near 633 nm missed the measured one by 4 percentage points in the median, but by 19 to 28 in copper, TiN and AuAl₂, and in an earlier test by 38 in VN."}, "notes": ["The spectrum is that of independent particles, without local fields or spin–orbit coupling. The free electrons' damping isn't calculated, but taken as 0.1 eV. The transitions between bands are smeared by 0.1 eV, and their lifetimes, which would smooth peaks and dips, are left out.", "A reflectance is a flat surface's at normal incidence, and the colour is that of its mirror reflection in daylight. They and ε are means over polarisations. The film is free-standing and has that mean ε, and the sunlight is AM1.5G. The sphere is far smaller than the wavelength, and a value for a range is a mean over photon energy. The dip is the lowest clear local minimum from 390 to 750 nm, and its place is only rough.", "The lowest plasmon is taken as the first energy at which ε₁ rises through zero with an ε₂ under 2, or under 5 if that zero is sharp. The strongest peak of energy loss can lie far higher. Over 8 eV ε₁ often grazes zero, so the plasmon can be many eV wide, and another zero could have counted. Its energy hasn't been tested against measurement."], "values": {"unscreened_plasma_energy_of_free_electrons_eV": 9.63, "polarisation_of_plasmon_and_onset": "none, as they are those of the mean ε", "lowest_plasmon_eV": 13.21, "interband_onset_eV": null, "reflectance_percent": {"450 nm": 87, "550 nm": 84, "633 nm": 82, "650 nm": 82}, "permittivity_at_633_nm": {"ε1": -34, "ε2": 29}, "dip_in_reflectance": {"wavelength_nm": 650, "reflectance_percent": 82}, "interband_ε2": {"0.5 eV": 168, "0.75 eV": 110, "1 eV": 58, "1.25 eV": 42, "1.5 eV": 27, "2 eV": 28, "3 eV": 8.4, "5 eV": 1.4}, "plasmonic_quality_−ε1/ε2_at_633_nm": 1.2, "colour_CIELAB": {"L*": 93, "a*": -1, "b*": -2, "C*": 2}, "sunlight_absorbed_by_an_opaque_piece_percent": 12, "daylight_through_a_10_nm_film_percent": 9, "width_of_hyperbolic_range_eV": 0.0, "absorption_of_a_small_sphere_in_water_um2_per_um3": {"400 to 700 nm": 4.1, "700 to 1350 nm": 1.1}, "mean_interband_ε2_from_800_to_2500_nm": 76}, "structure": {"cell": {"a": 8.599, "c": 3.964}, "sites": [["Mg", "2a", 0, 0, 0], ["Zn", "8i", 0.3435, 0, 0], ["Ga", "8h", 0.3274, 0.3274, 0]], "relaxed_in": "r²SCAN", "starting_structure": "a calculated one from the Alexandria database"}, "ground_state": {"method": "r²SCAN", "program": "dft", "energy_above_hull_meV_per_atom": 98, "magnetic_order": "none"}, "notes_on_the_results": {"notes": ["The free electrons' plasma energy is 9.63 eV (9.6 across c and 9.7 along c). With the transitions between bands, the lowest plasmon lies at 13.21 eV, where the mean ε₁ rises through zero and ε₂, with the free electrons' part, is 0.35.", "The mean ε₂ of the transitions between bands is already over 1 at 0.3 eV, the lowest energy that is looked at, so no onset is given. A clear window, in which it stays under 1 just above the plasmon, is looked for only where the plasmon lies under 5 eV.", "At 633 nm, by axis, ε is −41 + 25i across c and −20 + 36i along c. Depending on the polarisation, it reflects 86% across c and 73% along c, a contrast of 12 points by the unrounded values.", "The absorption of a small sphere of it in water has no strong, clear peak between 0.5 and 5 eV, but rises to 37 μm² per μm³ by 5 eV. The sphere's plasmon needs ε₁ near −3.5 and a small ε₂."]}, "run_times": {"this_property": ["r²SCAN single point with independent-particle optics (9 atoms, 375 k-points, 102 bands, k·p interpolation between the k-points): 49 s on 4 vCPUs (AMD EPYC)."]}}